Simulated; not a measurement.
{"reaction": "[Hf(OH)₄(H₂O)₂] + C₄H₆O₄ ⇌ [Hf(C₄H₄O₄)(OH)₂(H₂O)₂] + 2 H₂O", "what": "Exchange of hydroxide, oxide or water for C₄H₆O₄, to give Hf(IV) with 1 × succinate, at a net charge of 0", "ligand": {"name": "succinate", "as_a_neutral_molecule": "C₄H₆O₄", "SMILES_without_its_movable_protons,_and_with_its_donors_numbered": "[O-:1]C(=[O:2])CCC([O-:3])=[O:4]"}, "about": "An equilibrium in water at 25 °C and infinite dilution, of the sort that decides what wet etches, cleans and polishes dissolve and keep in solution. A complex here has one central atom, and is given in its lowest form found, with whatever number of bound waters that has. Ions and ligands are crossed to fill series, so many of these species would really precipitate, polymerise or react further, or form too slowly to be seen, and none of that is considered.", "series": ["Exchange of hydroxide, oxide or water for C₄H₆O₄, to give M(IV) with 1 × succinate, at a net charge of 0", "Exchange of hydroxide, oxide or water for L, with a charge of 0, to give Hf(IV) with 1 × L, at a net charge of 0", "Exchange of hydroxide, oxide or water for C₄H₆O₄, to give Hf(IV) with n × succinate, at a net charge of 0", "Exchange of hydroxide, oxide or water for C₄H₆O₄, to give Hf(IV) with 1 × succinate, at a net charge of q"], "method": {"solvent": "There are two models of the water, both inside a continuum. The fuller one gives each solute 12 explicit outer waters, beyond any that are bound to its centre. The other has no outer waters. The continuum has no hydrogen bonds, and hydrates small or highly charged ions too weakly, so without outer waters a reaction that neutralises charge is often too favourable by many powers of ten.", "structures": "The learned potential OrbMol-v2, with a cheap continuum and corrections from DFT, searched the number of bound waters, the donors, the protons' places, the shape and the conformation. The lowest forms were then relaxed in B3LYP-D4 by PySCF, in C-PCM water with SMD's radii, with def2-SVP on H to F, def2-TZVP on heavier atoms (less the main groups' f functions), and diffuse functions on N, chalcogens and halogens. They were ranked by their free energy in ωB97M-V, the main method, less 8 kJ/mol for each bound water, which is our estimate of its gain from outer waters. The lowest was given outer waters, as were any close second and any likely form with one or two more bound waters, which may last only among outer ones. The lowest of those was then taken, by that method and the potential's vibrations, or by DFT's own where those were in doubt. It's used in every method. The model with no outer waters uses the form from which that cluster was begun, which needn't be its own lowest. Except under its clusters, a species is described below as it is with no outer waters.", "outer_waters": "The learned potential searched about 250 arrangements of the outer waters on that form, and B3LYP-D4 relaxed the whole of the likeliest cluster in which the solute keeps its protons and ligands. Its vibrations are from one-sided differences of DFT's forces, less the potential's estimate of their anharmonic error. A solute X has the chemical potential of X(H₂O)₁₂, less that of (H₂O)₁₂ at a twelfth of the liquid's concentration. One minimum so stands for the liquid's many arrangements. Bound waters may come off as it relaxes, which leaves more than 12 outer ones, and those further ones are subtracted at water's own chemical potential. The solute's conformation isn't searched again among the waters, so it may keep an inner hydrogen bond that they would really open. A free ligand, or an ion with only water's ligands, usually has the mean of two or three independent searches. Any CCSD(T) value with outer waters is ωB97M-V's, plus what CCSD(T) changes in the reaction without them, in which each proton is for this counted as H₃O⁺ less H₂O. There is none if a species has another form among the waters.", "free_energies": "All methods share the terms for nuclear motion: a rigid rotor with B3LYP-D4's unscaled harmonic vibrations, from differences of its forces, with Grimme's free-rotor entropy for modes under about 100 cm⁻¹. Small imaginary wavenumbers, which waters' nearly free turns often give, count as real. The terms include the spin's multiplicity and the symmetry number, which for a complex and its clusters is that of its donors on the nearest ideal polyhedron, halved if it's chiral and its ligand isn't. A linear complex has the whole molecule's, if that is larger. Other forms, conformers and orbital degeneracy aren't counted. Solutes are at 1 mol/L, and water is the pure liquid.", "stand_ins": "So it searched again, with a closed-shell element standing in for the centre, for the outer waters of [Hf(OH)₄(H₂O)₂], and for the outer waters of [Hf(C₄H₄O₄)(OH)₂(H₂O)₂]. DFT relaxed both results with the real element, and the second was taken if it was clearly lower or a new form.", "energies": "Final energies are single points by PySCF, in the def2-TZVPD basis with density fitting, in SMD's continuum of water at 25 °C, with SMD18's radii for Br and I and at least 2 Å for each metal. Elements past Kr have def2's scalar-relativistic core potentials, and there is no other relativity, no spin–orbit coupling and no counterpoise correction. The second continuum is C-PCM, with 1.2 times the van der Waals radii (1.32 Å for H, and at least 2.4 Å for metals) and no surface tensions. The values in a vacuum are on the same structures. There most ions with two or more negative charges don't bind their last electrons, which only the basis holds in. CCSD(T) is a composite estimate of its basis limit in a vacuum, with ωB97M-V's solvation energy added: Hartree–Fock in quadruple zeta, MP2's correlation extrapolated from triple and quadruple zeta (both by PySCF), and Psi4's DLPNO-CCSD(T) less its local MP2 in triple zeta, with its normal cut-offs, but for a tight one on pairs and looser ones on triples. The bases are jun-cc-pV(n+d)Z for H, B to F and Al to Cl, cc-pwCVnZ for the d block, and aug-cc-pwCVnZ less its highest diffuse shell for the heavier p block, with core potentials from Cu on. The d block's outer cores and the heavier p block's d shells are correlated, and other cores are frozen. On 14 small reactions of ours, the local approximation was 0.014 eV (0.6% of their mean size) from canonical CCSD(T) on average, and at most 0.04 eV (3%), and bound every complex a little too weakly.", "water": "With outer waters, a water molecule's chemical potential is the step from (H₂O)₁₂ to (H₂O)₁₃, by the means of about 16 searches of each. Without them, it's that of one molecule in the continuum, at 55.34 mol/L.", "properties": "Charges, spins and Wiberg's bond orders are of ωB97M-V's orbitals in SMD, in intrinsic atomic orbitals that are built on the free atoms' Hartree–Fock orbitals. The frontier levels are that calculation's too, where the lowest empty one is often a diffuse state, and the dipole is about the centre of mass.", "tests": "Of 464 species that were searched again with twice the starts, 13 came out over 14 kJ/mol lower with outer waters, which is 2.5 powers of ten in a constant, and 13 as much higher. The largest fall was 25 kJ/mol. Of 925 searches of outer waters on ions that had several, 1 ended over 25 kJ/mol above their middle one, or the lower of two. Such a stray is left out, but wouldn't be noticed in a complex with a ligand, which nearly always has only one. In 189 reactions with no outer waters, ωB97M-V/def2-QZVPPD was 2.9 kJ/mol from the main method on average (4.2% of their free energies' mean size). In 189 reactions with no outer waters, ωB97M-V by Psi4 was 0.9 kJ/mol from the main method on average (1.3% of their free energies' mean size).", "runs": "The runs below include those on rival forms, whose warnings needn't apply to the forms that are used."}, "results": [{"model": "with 12 outer waters", "equation": "[Hf(OH)₄(H₂O)₂] + C₄H₆O₄ ⇌ [Hf(C₄H₄O₄)(OH)₂(H₂O)₂] + 2 H₂O", "known_error": "We found too few measured constants of this sort to check it. As a rough guide, this is the check of our binding constants. Against 553 binding constants that were measured, or follow from measured constants, ωB97M-V's values with 12 outer waters were 2.5 powers of ten off on average (50% of their mean size), with a mean error of +1.8.", "scatter": "Independent searches of one solute's outer waters scatter by about 6 kJ/mol, which here is a standard deviation of about 1.3 in the value.", "log₁₀ K of exchange": {"ωB97M-V": 5.9, "PBE0-D3(BJ)": 7.0, "r²SCAN-D4": 4.4, "CCSD(T)": 6.2}, "agreement": "The 4 methods agree in sign, and span 2.6, or 44% of ωB97M-V's value. They share the structures and the model of the water, whose errors aren't in that spread."}, {"model": "with no outer waters", "equation": "[Hf(OH)₄(H₂O)₂] + C₄H₆O₄ ⇌ [Hf(C₄H₄O₄)(OH)₂(H₂O)₂] + 2 H₂O", "known_error": "We found too few measured constants of this sort to check it. As a rough guide, this is the check of our binding constants. Against 553 binding constants that were measured, or follow from measured constants, ωB97M-V's values with no outer waters were 9.3 powers of ten off on average (185% of their mean size), with a mean error of +9.3.", "log₁₀ K of exchange": {"ωB97M-V": 7.6, "PBE0-D3(BJ)": 7.8, "r²SCAN-D4": 6.6, "LC-ωPBE-D3(BJ)": 8.5, "CCSD(T)": 7.9}, "agreement": "The 5 methods agree in sign, and span 1.9, or 25% of ωB97M-V's value. They share the structures and the model of the water, whose errors aren't in that spread.", "in_another_continuum": {"ωB97M-V in C-PCM": 6.2}}], "free_energy's_parts_kJ_per_mol": {"ωB97M-V energy in a vacuum": -20.8, "ωB97M-V SMD solvation": -10.2, "B3LYP-D4 nuclear motion, with spin and symmetry": -12.2, "total with no outer waters": -43.3, "ωB97M-V change to the model with outer waters": 9.8, "total with 12 outer waters": -33.4}, "species": [{"species": "[Hf(OH)₄(H₂O)₂]", "spin": "singlet", "coordination_number": 6, "shape": "distorted octahedral", "opposite_each_other": ["H₂O and OH", "H₂O and OH", "OH and OH"], "bonds_to_the_centre": [{"donor": "OH", "B3LYP-D4_lengths_Å": [2.021, 2.024, 2.038, 2.04], "ωB97M-V_bond_orders": [0.82, 0.81, 0.76, 0.76]}, {"donor": "H₂O", "B3LYP-D4_lengths_Å": [2.356, 2.368], "ωB97M-V_bond_orders": [0.29, 0.28]}], "ωB97M-V_charges_e": {"Hf": 1.69, "H₂O, on average": 0.17, "OH, on average": -0.51}, "most_positive_proton": {"on": "O", "ωB97M-V_charge_e": 0.435, "B3LYP-D4_bond_length_Å": 0.971}, "ωB97M-V_levels_eV": {"highest filled": -10.552, "lowest empty": 0.599}, "ωB97M-V_dipole_D": 15.72, "ωB97M-V_SMD_solvation_energy_kJ_per_mol": -217.2, "CCSD_T1_diagnostic": 0.015, "B3LYP-D4_zero_point_energy_kJ_per_mol": 253.5, "symmetry_number": 2, "searched": {"relaxations by the learned potential": 264, "constitutions ranked by DFT": 9, "forms that DFT began to relax": 6}, "other_forms": [{"form": "[Hf(OH)₄(H₂O)]", "spin": "singlet", "shape": "trigonal bipyramidal", "donors": {"OH": 4, "H₂O": 1}, "free_energy_above_it_with_no_outer_waters_kJ_per_mol": {"ωB97M-V": 10.7, "PBE0-D3(BJ)": 4.7, "r²SCAN-D4": 11.2, "LC-ωPBE-D3(BJ)": 7.1}}], "its_clusters_with_outer_waters": [{"hydrogen_bonds_given_to_the_outer_waters": 7, "hydrogen_bonds_taken_from_them": 5, "ωB97M-V_charge_on_them_e": 0.03, "B3LYP-D4_bonds_to_the_centre_Å": {"OH": [1.998, 2.036, 2.067, 2.097], "H₂O": [2.283, 2.369]}, "ωB97M-V_chemical_potential_less_that_with_no_outer_waters_kJ_per_mol": -18.2}, {"hydrogen_bonds_given_to_the_outer_waters": 8, "hydrogen_bonds_taken_from_them": 5, "ωB97M-V_charge_on_them_e": 0.0, "B3LYP-D4_bonds_to_the_centre_Å": {"OH": [2.013, 2.021, 2.071, 2.114], "H₂O": [2.293, 2.334]}, "ωB97M-V_chemical_potential_less_that_with_no_outer_waters_kJ_per_mol": -17.4}, {"hydrogen_bonds_given_to_the_outer_waters": 6, "hydrogen_bonds_taken_from_them": 4, "ωB97M-V_charge_on_them_e": 0.13, "B3LYP-D4_bonds_to_the_centre_Å": {"OH": [2.0, 2.057, 2.061, 2.087], "H₂O": [2.28, 2.326]}, "ωB97M-V_chemical_potential_less_that_with_no_outer_waters_kJ_per_mol": -18.5}]}, {"species": "C₄H₆O₄", "spin": "singlet", "the_ligands'_movable_protons_are_on": {"carboxyl O": 2}, "most_positive_proton": {"on": "O", "ωB97M-V_charge_e": 0.429, "B3LYP-D4_bond_length_Å": 0.976}, "ωB97M-V_most_negative_donor's_charge_e": -0.6, "ωB97M-V_levels_eV": {"highest filled": -10.773, "lowest empty": 0.9}, "ωB97M-V_dipole_D": 3.19, "ωB97M-V_SMD_solvation_energy_kJ_per_mol": -56.7, "CCSD_T1_diagnostic": 0.015, "B3LYP-D4_zero_point_energy_kJ_per_mol": 275.1, "symmetry_number": 2, "searched": {"relaxations by the learned potential": 176, "constitutions ranked by DFT": 1, "forms that DFT began to relax": 4}, "its_clusters_with_outer_waters": [{"hydrogen_bonds_given_to_the_outer_waters": 2, "hydrogen_bonds_taken_from_them": 4, "ωB97M-V_charge_on_them_e": 0.07, "ωB97M-V_chemical_potential_less_that_with_no_outer_waters_kJ_per_mol": -1.2}, {"hydrogen_bonds_given_to_the_outer_waters": 2, "hydrogen_bonds_taken_from_them": 5, "ωB97M-V_charge_on_them_e": 0.02, "ωB97M-V_chemical_potential_less_that_with_no_outer_waters_kJ_per_mol": -5.1}, {"hydrogen_bonds_given_to_the_outer_waters": 2, "hydrogen_bonds_taken_from_them": 3, "ωB97M-V_charge_on_them_e": 0.12, "ωB97M-V_chemical_potential_less_that_with_no_outer_waters_kJ_per_mol": -4.9}]}, {"species": "[Hf(C₄H₄O₄)(OH)₂(H₂O)₂]", "spin": "singlet", "coordination_number": 6, "shape": "octahedral", "opposite_each_other": ["H₂O and OH", "H₂O and carboxyl O of C₄H₄O₄", "OH and carboxyl O of C₄H₄O₄"], "bonds_to_the_centre": [{"donor": "carboxyl O of C₄H₄O₄", "B3LYP-D4_lengths_Å": [2.087, 2.103], "ωB97M-V_bond_orders": [0.59, 0.54]}, {"donor": "OH", "B3LYP-D4_lengths_Å": [1.982, 1.985], "ωB97M-V_bond_orders": [0.91, 0.9]}, {"donor": "H₂O", "B3LYP-D4_lengths_Å": [2.271, 2.329], "ωB97M-V_bond_orders": [0.34, 0.3]}], "ωB97M-V_charges_e": {"Hf": 1.73, "C₄H₄O₄": -1.25, "H₂O, on average": 0.2, "OH, on average": -0.43}, "most_positive_proton": {"on": "O", "ωB97M-V_charge_e": 0.447, "B3LYP-D4_bond_length_Å": 0.972}, "ωB97M-V_levels_eV": {"highest filled": -10.172, "lowest empty": 0.582}, "ωB97M-V_dipole_D": 14.97, "ωB97M-V_SMD_solvation_energy_kJ_per_mol": -222.6, "CCSD_T1_diagnostic": 0.0159, "B3LYP-D4_zero_point_energy_kJ_per_mol": 405.5, "symmetry_number": 0.5, "searched": {"relaxations by the learned potential": 220, "constitutions ranked by DFT": 32, "forms that DFT began to relax": 9}, "other_forms": [{"form": "[Hf(C₄H₅O₄)(OH)₃(H₂O)₂]", "spin": "singlet", "shape": "octahedral", "donors": {"carboxyl O of C₄H₅O₄": 1, "H₂O": 2, "OH": 3}, "the_ligands'_movable_protons_are_on": {"carboxyl O": 1}, "free_energy_above_it_with_no_outer_waters_kJ_per_mol": {"ωB97M-V": 13.3, "PBE0-D3(BJ)": 10.4, "r²SCAN-D4": 2.6, "LC-ωPBE-D3(BJ)": 17.7}}, {"form": "[Hf(C₄H₄O₄)(OH)₂(H₂O)₃]", "spin": "singlet", "shape": "pentagonal bipyramidal", "donors": {"carboxyl O of C₄H₄O₄": 2, "H₂O": 3, "OH": 2}, "free_energy_above_it_with_no_outer_waters_kJ_per_mol": {"ωB97M-V": 20.2, "PBE0-D3(BJ)": 27.0, "r²SCAN-D4": 17.5, "LC-ωPBE-D3(BJ)": 28.0}}], "B3LYP-D4_harmonic_wavenumbers_cm⁻¹": "28 38 47 64 87 91 110 117 130 140 162 169 181 187 201 210 228 241 248 261 285 297 306 320 328 344 463 515 540 555 565 568 596 636 654 782 889 900 977 1012 1068 1169 1228 1309 1332 1364 1377 1401 1444 1564 1573 1637 1651 3055 3074 3101 3137 3741 3751 3815 3828 3842 3870", "B3LYP-D4_atoms_Å": "Hf 0.000 0.000 0.000; O 0.039 -1.662 -1.262; C 0.072 -2.964 -1.195; O 0.282 -3.656 -2.195; C -0.141 -3.602 0.170; C 1.126 -3.620 1.039; C 1.576 -2.304 1.659; O 0.834 -1.256 1.466; O 2.604 -2.271 2.343; H -0.461 -4.639 0.007; H -0.948 -3.069 0.695; H 0.968 -4.312 1.883; H 1.983 -4.027 0.479; O 2.268 0.222 -0.479; O 0.460 1.625 1.519; O -0.184 1.368 -1.422; O -1.880 -0.135 0.622; H 2.592 1.041 -0.889; H 2.926 -0.028 0.191; H 1.053 1.416 2.260; H 0.718 2.504 1.194; H 0.360 1.858 -2.050; H -2.641 0.417 0.397", "forms_compared_with_outer_waters": {"about": "Each is from its own search, and as DFT left it. Their free energies are by ωB97M-V and the learned potential's vibrations, and are unsure by about 10 kJ/mol. ", "forms": [{"form": "[Hf(C₄H₄O₄)(OH)₂(H₂O)₂]", "spin": "singlet", "shape": "octahedral", "donors": {"carboxyl O of C₄H₄O₄": 2, "H₂O": 2, "OH": 2}, "free_energy_kJ_per_mol": 0}, {"form": "[Hf(C₄H₅O₄)(OH)₃(H₂O)₂]", "spin": "singlet", "shape": "octahedral", "donors": {"carboxyl O of C₄H₅O₄": 1, "H₂O": 2, "OH": 3}, "the_ligands'_movable_protons_are_on": {"carboxyl O": 1}, "free_energy_kJ_per_mol": 25}]}, "its_clusters_with_outer_waters": [{"hydrogen_bonds_given_to_the_outer_waters": 6, "hydrogen_bonds_taken_from_them": 5, "ωB97M-V_charge_on_them_e": 0.08, "B3LYP-D4_bonds_to_the_centre_Å": {"carboxyl O of C₄H₄O₄": [2.101, 2.122], "OH": [1.97, 2.043], "H₂O": [2.181, 2.27]}, "ωB97M-V_chemical_potential_less_that_with_no_outer_waters_kJ_per_mol": -30.0}], "the_first_cluster's_B3LYP-D4_atoms_Å": "Hf 0.000 0.000 0.000; O 0.283 -1.644 -1.277; C 0.294 -2.926 -1.358; O -0.224 -3.518 -2.325; C 0.936 -3.741 -0.250; C 1.997 -3.054 0.627; C 1.451 -2.267 1.805; O 0.662 -1.275 1.562; O 1.762 -2.582 2.967; H 1.380 -4.627 -0.726; H 0.105 -4.124 0.369; H 2.672 -3.822 1.025; H 2.602 -2.366 0.016; O 2.229 0.387 -0.189; O -0.006 1.563 1.520; O -0.074 1.375 -1.510; O -1.947 -0.264 0.147; H 2.529 1.005 -0.896; H 2.820 0.483 0.611; H 0.562 1.578 2.342; H -0.485 2.433 1.398; H 0.750 1.807 -1.812; H -2.733 0.322 0.077; O -3.983 1.590 -0.148; H -3.380 2.173 -0.678; H -4.673 1.310 -0.768; O 3.653 0.565 2.043; H 4.382 1.203 2.034; H 2.989 0.932 2.677; O -2.136 3.084 -1.495; H -1.363 2.456 -1.509; H -2.409 3.136 -2.440; O -0.838 0.646 -4.011; H -1.151 -0.292 -4.035; H -0.620 0.829 -3.061; O 2.538 2.009 -2.356; H 2.375 1.637 -3.261; H 2.953 2.875 -2.481; O -1.645 -1.984 -4.113; H -1.138 -2.523 -3.456; H -2.573 -2.083 -3.853; O 0.985 -0.862 4.920; H 0.032 -0.968 5.061; H 1.216 -1.519 4.209; O -1.370 3.806 1.088; H -0.820 4.605 1.107; H -1.694 3.740 0.163; O -0.286 -6.276 -2.514; H -0.259 -5.293 -2.447; H -0.787 -6.452 -3.324; O 1.580 1.410 3.631; H 1.327 0.611 4.175; H 1.661 2.151 4.250; O 1.816 0.840 -4.705; H 0.839 0.756 -4.556; H 1.906 1.377 -5.507; O -2.688 2.689 -4.203; H -2.353 3.333 -4.845; H -2.046 1.936 -4.235"}], "run_times": ["a search by a learned potential (OrbMol-v2, with a cheap continuum), with single points by B3LYP-D4 in C-PCM water in PySCF, 3 runs (3 to 18 atoms): 18 to 164 s each on 8 vCPUs (AMD EPYC).", "relaxation of the likeliest forms by B3LYP-D4 in C-PCM water, in PySCF (18 atoms): 314 s on 8 vCPUs (AMD EPYC).", "a search by a learned potential (OrbMol-v2, with a cheap continuum), with single points and forces by B3LYP-D4 in C-PCM water in PySCF (21 atoms): 214 s on 8 vCPUs (AMD EPYC).", "relaxation of the likeliest forms by B3LYP-D4 in C-PCM water, in PySCF, 2 runs (3 to 14 atoms): 17 to 159 s each on 4 vCPUs (AMD EPYC).", "vibrations by B3LYP-D4 in C-PCM water, in PySCF, 3 runs (3 to 14 atoms): 5 to 464 s each on 4 vCPUs (AMD EPYC).", "def2-TZVPD single points in PySCF, in four functionals in SMD water, and in ωB97M-V also in C-PCM and a vacuum, 10 runs (3 to 23 atoms): 11 to 990 s each on 4 vCPUs (AMD EPYC, Intel Xeon).", "vibrations by B3LYP-D4 in C-PCM water, in PySCF, 4 runs (15 to 26 atoms): 211 to 1,117 s each on 16 vCPUs (AMD EPYC, Intel Xeon).", "a search for forms with more bound waters by a learned potential (OrbMol-v2, with a cheap continuum), with single points by B3LYP-D4 in C-PCM water in PySCF, 2 runs (21 to 32 atoms): 96 to 198 s each on 8 vCPUs (AMD EPYC, Intel Xeon).", "a search of outer waters by a learned potential (OrbMol-v2, with a cheap continuum), 8 runs (50 to 62 atoms): 575 to 1,361 s each on 32 vCPUs (AMD EPYC, Intel Xeon).", "relaxation with outer waters by B3LYP-D4 in C-PCM water, in PySCF, 11 runs (50 to 59 atoms): 455 to 1,805 s each on 16 vCPUs (AMD EPYC, Intel Xeon).", "a search of outer waters by a learned potential (OrbMol-v2, with a cheap continuum), with a closed-shell stand-in for the centre, 5 runs (51 to 62 atoms): 645 to 2,152 s each on 32 vCPUs (AMD EPYC, Intel Xeon).", "vibrations with outer waters by B3LYP-D4 in C-PCM water, in PySCF, 15 runs (50 to 59 atoms): 1,097 to 2,509 s each on 32 vCPUs (AMD EPYC, Intel Xeon).", "def2-TZVPD single points in PySCF, in three functionals in SMD water, 6 runs (50 to 51 atoms): 849 to 1,152 s each on 16 vCPUs (AMD EPYC, Intel Xeon).", "a search by a learned potential (OrbMol-v2, with a cheap continuum), with single points and forces by B3LYP-D4 in C-PCM water in PySCF (32 atoms): 962 s on 16 vCPUs (AMD EPYC).", "relaxation of the likeliest forms by B3LYP-D4 in C-PCM water, in PySCF (29 atoms): 1,469 s on 16 vCPUs (AMD EPYC).", "def2-TZVPD single points in PySCF, in four functionals in SMD water, and in ωB97M-V also in C-PCM and a vacuum, 3 runs (26 to 29 atoms): 768 to 1,000 s each on 8 vCPUs (AMD EPYC).", "def2-TZVPD single points in PySCF, in three functionals in SMD water, 2 runs (59 to 62 atoms): 1,251 to 2,147 s each on 32 vCPUs (AMD EPYC).", "relaxation with outer waters by B3LYP-D4 in C-PCM water, in PySCF, 2 runs (62 atoms): 680 to 1,113 s each on 32 vCPUs (AMD EPYC)."]}